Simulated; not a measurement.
{"title": "Ge dissolved in WC", "series": ["Ge in conducting carbides, between the sites", "Ge in conducting carbides, on a metal's site", "Ge in conducting carbides, on a non-metal's site", "Guests in WC, between the sites", "Guests in WC, on the C site", "Guests in WC, on the W site"], "method": "Plane-wave PAW DFT in our DFT code, in a neutral periodic cell of the ideal crystal, of fixed size, at 0 K, with no zero-point energy or spin–orbit coupling. The learned potential PET-OMat-S 1.0 proposed starting structures, and gives none of the values. r²SCAN relaxed them with quicker settings: a 2×2×2 k-mesh, a smearing of 0.2 eV, coarser grids, larger cores for a host's late metals, and plane waves that fade out around 390 eV. r²SCAN's energies are single points at those structures, on a 6×6×6 mesh (interpolated from a coarser one) with that cutoff at 390 eV and a search for lower electronic and magnetic states, and are extrapolated from a smearing of 0.1 eV to none. PBEsol, RPBE and optB86b-vdW gave single points on the coarse mesh, with spin only where r²SCAN has moments and with those structures stretched to each one's own lattice, and take r²SCAN's correction for the mesh.", "definitions": "A solution energy is that of putting one guest atom in the crystal, and is positive where that costs energy. The guest comes from diamond-cubic Ge. A removed host atom goes to a reservoir at either of two limits. Each is where the host meets that pure element (body-centred cubic W; diamond) or, if that comes first, where the other element's vacancies cost nothing. Each method has its own limits, which are named as in r²SCAN. These are outer bounds, which ignore antisites, the host's other compounds and any that the guest would form. A relaxation volume is by how much the defect would swell the crystal at a fixed shape (which the bulk modulus also assumes), from the cell's pressure. The strain energy is roughly what that swelling would take off the solution energy, and hasn't been taken off. A route's highest saddle includes the making of any vacancy, and so is its activation energy in equilibrium, along its easiest direction. Routes and sites that aren't listed aren't compared, and may be lower.", "known_errors": "These solution energies haven't been checked against measurements. Interstitials' barriers in compounds haven't been checked against measurements. In compounds, activation energies were on average 51% off the measured ones, and 9 of 10 were too high. That misses our mark for the values. In tests, a final mesh 1.6 times as dense moved 9 solution energies by 0.03 eV on average (0.9% of their size, and 0.06 eV at most). Cells of twice the size moved 15 solution energies by 0.05 eV on average (1.4% of their size, and 0.19 eV at most). VASP in our DFT code's place moved 9 solution energies by 0.01 eV on average (0.3% of their size, and 0.03 eV at most).", "host": {"name": "WC", "structure": "WC type", "space_group": "P-6m2 (187)", "r²SCAN lattice constants, Å": [2.913, 2.913, 2.836], "r²SCAN bulk modulus, GPa": 404, "supercell": "128 sites, at least 11.34 Å from their images", "formation energy, eV per atom": {"r²SCAN": -0.23, "PBEsol": -0.25, "RPBE": -0.2, "optB86b-vdW": -0.25}, "r²SCAN mean Bader charges, e": {"W": 1.49, "C": -1.49}, "r²SCAN chemical potentials, in eV from the pure elements'": {"W-rich": {"W": 0.0, "C": -0.46}, "C-rich": {"W": -0.46, "C": 0.0}}}, "sites": {"on the W site": {"solution energy, eV": {"against pure W": {"r²SCAN": 5.7, "PBEsol": 5.39, "RPBE": 5.35, "optB86b-vdW": 5.47}, "W-rich": {"r²SCAN": 5.7, "PBEsol": 5.39, "RPBE": 5.35, "optB86b-vdW": 5.47}, "C-rich": {"r²SCAN": 5.24, "PBEsol": 4.9, "RPBE": 4.95, "optB86b-vdW": 4.98}}, "agreement": "r²SCAN, PBEsol, RPBE and optB86b-vdW put its value against pure W from 5.35 to 5.70 eV, a spread of 6% of r²SCAN's value.", "in r²SCAN": {"guest's nearest atoms' distances, Å": {"C": [2.28, 2.28, 2.29, 2.29, 2.29, 2.29], "W": [2.83, 2.83, 2.91, 2.91, 2.91, 2.91, 2.92, 2.92]}, "guest's Bader charge, e": 0.99, "guest's Bader volume, Å³": 10.7, "guest's moment, μB": 0.0, "relaxation volume, Å³": 1.0, "those distances in the perfect crystal, Å": {"C": [2.2, 2.2, 2.2, 2.2, 2.2, 2.2], "W": [2.84, 2.84]}, "guest's distance from the site, Å": 0.0, "largest move of a host atom, Å": 0.09, "strain energy of the fixed cell, eV": 0.0, "atoms around the guest (x y z from it, Å)": "C -1.50 -0.87 1.48; C -1.50 -0.87 -1.48; C 0.00 1.74 1.48; C 0.00 1.74 -1.48; C 1.52 -0.87 1.48; C 1.52 -0.87 -1.48; W 0.00 0.00 2.83; W 0.00 0.00 -2.83; W -2.91 0.00 0.00; W -1.45 2.52 0.00; W -1.45 -2.52 0.00; W 1.46 2.52 0.00; W 1.46 -2.52 0.00; W 2.92 0.00 0.00"}}, "on the C site": {"solution energy, eV": {"against pure C": {"r²SCAN": 4.84, "PBEsol": 4.61, "RPBE": 4.72, "optB86b-vdW": 4.66}, "W-rich": {"r²SCAN": 4.38, "PBEsol": 4.12, "RPBE": 4.31, "optB86b-vdW": 4.17}, "C-rich": {"r²SCAN": 4.84, "PBEsol": 4.61, "RPBE": 4.72, "optB86b-vdW": 4.66}}, "agreement": "r²SCAN, PBEsol, RPBE and optB86b-vdW put its value against pure C from 4.61 to 4.84 eV, a spread of 5% of r²SCAN's value.", "in r²SCAN": {"guest's nearest atoms' distances, Å": {"W": [2.34, 2.34, 2.34, 2.34, 2.34, 2.34], "C": [2.85, 2.85, 2.93, 2.93, 2.93, 2.93, 2.93, 2.93]}, "guest's Bader charge, e": -0.47, "guest's Bader volume, Å³": 12.1, "guest's moment, μB": 0.0, "relaxation volume, Å³": 11.5, "those distances in the perfect crystal, Å": {"W": [2.2, 2.2, 2.2, 2.2, 2.2, 2.2], "C": [2.84, 2.84]}, "guest's distance from the site, Å": 0.0, "largest move of a host atom, Å": 0.14, "strain energy of the fixed cell, eV": 0.13, "atoms around the guest (x y z from it, Å)": "W 1.55 0.90 -1.50; W 1.56 0.90 1.50; W -1.56 0.90 1.50; W -1.56 0.90 -1.50; W 0.00 -1.80 1.50; W 0.00 -1.80 -1.50; C 0.00 0.00 2.85; C 0.00 0.00 -2.85; C 2.93 0.02 0.00; C 1.45 -2.55 0.00; C 1.48 2.53 0.00; C -1.46 -2.55 0.00; C -2.93 0.02 0.00; C -1.48 2.53 0.00"}}, "added, as an interstitial": {"solution energy, eV": {"r²SCAN": 9.1, "PBEsol": 8.57, "RPBE": 8.84, "optB86b-vdW": 8.8}, "agreement": "r²SCAN, PBEsol, RPBE and optB86b-vdW put it from 8.57 to 9.10 eV, a spread of 6% of r²SCAN's value.", "in r²SCAN": {"form": "The guest is on a site of C, 0.15 Å from its centre. An atom of C (2.0 Å from the guest) lies off the sites, 1.6 Å from an atom of C.", "guest's nearest atoms' distances, Å": {"C": [1.99], "W": [2.28, 2.28, 2.4, 2.4, 2.4, 2.4]}, "guest's Bader charge, e": -0.17, "guest's Bader volume, Å³": 11.0, "guest's moment, μB": 0.0, "relaxation volume, Å³": 15.4, "atoms around the guest (x y z from it, Å)": "C 1.72 -1.00 0.00; W -1.46 0.84 1.53; W -1.46 0.84 -1.53; W 1.66 0.84 -1.51; W 1.66 0.84 1.51; W 0.11 -1.86 -1.51; W 0.11 -1.86 1.51; C -1.36 2.46 0.00; C -2.82 -0.05 0.00; C 0.12 -0.07 2.86; C 0.12 -0.07 -2.86; C 1.60 2.45 0.00; C -1.32 -2.62 0.00; C 3.05 -0.10 0.00; C 1.61 -2.59 0.00", "strain energy of the fixed cell, eV": 0.23}}}, "compared": {"W-rich": {"lowest of these sites": {"r²SCAN": "C site", "PBEsol": "C site", "RPBE": "C site", "optB86b-vdW": "C site"}, "each route's highest saddle over the guest on its lowest site, eV": {"as an interstitial": {"r²SCAN": 6.29, "PBEsol": 6.03, "RPBE": 5.99, "optB86b-vdW": 6.17}, "by W vacancies": {"r²SCAN": 10.41, "PBEsol": 10.88, "RPBE": 9.71, "optB86b-vdW": 10.58}, "by C vacancies": {"r²SCAN": 5.83, "PBEsol": 5.49, "RPBE": 5.28, "optB86b-vdW": 5.5}}, "lowest of these routes": {"r²SCAN": "by C vacancies", "PBEsol": "by C vacancies", "RPBE": "by C vacancies", "optB86b-vdW": "by C vacancies"}}, "C-rich": {"lowest of these sites": {"r²SCAN": "C site", "PBEsol": "C site", "RPBE": "C site", "optB86b-vdW": "C site"}, "each route's highest saddle over the guest on its lowest site, eV": {"as an interstitial": {"r²SCAN": 5.83, "PBEsol": 5.54, "RPBE": 5.58, "optB86b-vdW": 5.68}, "by W vacancies": {"r²SCAN": 9.02, "PBEsol": 9.4, "RPBE": 8.49, "optB86b-vdW": 9.11}, "by C vacancies": {"r²SCAN": 6.3, "PBEsol": 5.98, "RPBE": 5.68, "optB86b-vdW": 5.99}}, "lowest of these routes": {"r²SCAN": "as an interstitial", "PBEsol": "as an interstitial", "RPBE": "as an interstitial", "optB86b-vdW": "as an interstitial"}}}, "run_times": ["r²SCAN relaxation of the perfect supercell, in our DFT code (128 atoms): 47 s on 16 vCPUs (AMD EPYC).", "r²SCAN single points at the full cutoff, on the fine mesh with a search for lower electronic states, and on the coarse mesh, in our DFT code, 8 runs (128 to 129 atoms): 577 to 1,749 s each on 16 vCPUs (AMD EPYC, AMD EPYC 9755, Intel Xeon).", "single points in PBEsol, RPBE, optB86b-vdW, in our DFT code, 4 runs (128 to 129 atoms): 96 to 611 s each on 8 vCPUs (AMD EPYC).", "relaxations of a reference crystal or molecule in each functional, in our DFT code, 8 runs (1 to 8 atoms): 4 to 17 s each on 8 vCPUs (AMD EPYC).", "a search for single sites' forms with the learned potential PET-OMat-S 1.0, which only proposes structures, 2 runs (128 atoms): 60 to 61 s each on 4 vCPUs (Intel Xeon).", "r²SCAN relaxations of one site, in our DFT code, 2 runs (128 atoms): 80 to 110 s each on 8 vCPUs (AMD EPYC, Intel Xeon).", "a search for forms and paths with the learned potential PET-OMat-S 1.0, which only proposes structures (129 atoms): 2,533 s on 8 vCPUs (Intel Xeon).", "a stretch of the search for the lowest path, which is many r²SCAN relaxations and elastic bands, in our DFT code, 4 runs (129 atoms): 1,630 to 4,770 s each on 16 vCPUs (AMD EPYC, Intel Xeon)."]}